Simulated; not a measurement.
{"formula": "Zn2Sn2SbP3", "space_group": "C2", "property": "surface energy and band edges", "of": {"face": "(1 1 0)", "terminations": ["Sb, with Sn at 0.90 Å beneath it as cut", "Zn, with P at 0.59 Å beneath it as cut"]}, "method": {"name": "r²SCAN+rVV10 on a slab", "program": "dft"}, "notes": ["The cut breaks 5.3 Zn–Sb (2.61 Å), 2.7 Sn–P (2.55 Å) and 2.7 Zn–P (2.38 Å) bonds per nm², for the two new faces together.", "The slab's two sides differ, so its energy and stress are their means, and any pair of numbers is in the order of the terminations.", "The slab is bare and stoichiometric. A learned potential (PET-OMat) chose its cut.", "The values leave out spin–orbit coupling.", "The remaining notes are on the crystal's structure and ground state.", "Without spin–orbit coupling, a narrow gap in r²SCAN+rVV10 of a compound of Sb, Te, Hg or Tl can be too wide as well as too narrow."], "caution": "Some of these results are doubtful; see the notes after them.", "values": {"mean_surface_energy_J_per_m2": null, "ionisation_energy_eV": null, "electron_affinity_eV": null}, "structure": {"cell": {"a": 12.957, "b": 5.784, "c": 5.799, "beta": 116.56}, "sites": [["Zn", "4c", 0.1353, 0, 0.8619], ["Sn", "4c", 0.1284, 0.5349, 0.3912], ["Sb", "2a", 0, 0.2332, 0], ["P", "2b", 0, 0.7947, 0.5], ["P", "4c", 0.25, 0.2703, 0.7678]], "relaxed_in": "r²SCAN+rVV10", "starting_structure": "a calculated one from the Open Quantum Materials Database", "slab": {"atoms": 32, "thickness_A": 20.7, "surface_cell": {"a": 5.8, "b": 7.09, "gamma": 114.1}}}, "ground_state": {"method": "r²SCAN+rVV10", "program": "dft", "energy_above_hull_meV_per_atom": 32, "magnetic_order": "none"}, "notes_on_the_results": {"notes": ["As cut, the slab seems to have an electric field inside, from a polar cut or from charge that passes between its sides, and it wasn't relaxed. Another termination of this face needn't have one. Such a field tilts a slab's levels, and makes its energy depend on its thickness. So its figures are unreliable, and none is given as a value."], "on_the_method": {"known_error": "None applies, since it gives no value."}}, "run_times": {"this_property": ["The learned potential PET-OMat, first guess at the structure, which DFT may not use (8 atoms): 10 s on 4 vCPUs (AMD EPYC).", "The learned potential PET-OMat, screening and relaxations of candidate slabs, 3 runs (at most 128 atoms): from 56 s (1 face) to 3.3 min (15 faces) on 16 vCPUs (Intel Xeon), summing to 5.2 min.", "r²SCAN+rVV10 single point, 31 runs: from 12 s (16 atoms, 90 k-points) to 4.1 min (32 atoms, 80 k-points, cell with vacuum) on 16 vCPUs, summing to 35 min.", "r²SCAN+rVV10 single point, 5 runs: from 25 s (8 atoms, 140 k-points) to 79 s (48 atoms, 15 k-points, cell with vacuum) on 4 vCPUs, summing to 4.0 min.", "r²SCAN+rVV10 relaxation in a fixed cell (24 atoms, 16 k-points, cell with vacuum, 8 steps): 3.0 min on 4 vCPUs (Intel Xeon 6975P-C).", "r²SCAN+rVV10 relaxation in a fixed cell (24 atoms, 42 k-points, cell with vacuum, 4 steps): 6 s on one H100 GPU.", "r²SCAN+rVV10 relaxation in a fixed cell, 10 runs (cell with vacuum): from 22 s (24 atoms, 16 k-points, 4 steps) to 7.4 min (64 atoms, 12 k-points, 10 steps) on 16 vCPUs, summing to 22 min.", "HSE06 single point with band energies (8 atoms, 75 k-points, bands at 3 k-points): 18 s on 16 vCPUs (AMD EPYC).", "r²SCAN+rVV10 single point with band energies, 2 runs (8 atoms, bands at 1 k-point): 14 s (75 k-points) and 21 s (5×5×5 k-mesh) on 4 vCPUs (Intel Xeon).", "r²SCAN+rVV10 single point with band energies, 3 runs (64 atoms, cell with vacuum): from 91 s (15 k-points, bands at 18 k-points) to 4.6 min (15 k-points, bands at 22 k-points) on 16 vCPUs, summing to 10 min.", "HSE06 single point, 5 runs (cell with vacuum): from 84 s (24 atoms, 12 k-points) to 4.5 min (48 atoms, 6 k-points) on 16 vCPUs (Intel Xeon), summing to 16 min.", "Together these used 24 vCPU-hours and 6 s of an H100.", "These runs were for 7 cuts of its faces together."]}}